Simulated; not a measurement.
{"title": "HF turning NH₂ into NH₃, with H₂O as the proton's relay, on GaN(10-10), with one NH₂ on each top Ga and one H on each top N", "sort": "an anion's removal by an acid", "process": "chemical etching, by neutral molecules or atoms in a vacuum, with no ions, light or solvent", "equation": "*Ga + *NH₂ + HF(g) + H₂O(g) → *Ga–F + H₂O(g) + NH₃(g)", "notation": "A star marks an atom that is bound to the rest of the solid, a dot a dangling bond, and (g) one molecule or atom in the gas.", "surface": "GaN(10-10), with one NH₂ on each top Ga and one H on each top N.", "molecules": ["HF, hydrogen fluoride", "H₂O, water"], "series": [{"series": "A molecule parts over two of the surface's atoms (the proton's relay: H₂O; the surface: GaN(10-10), with one NH₂ on each top Ga and one H on each top N; the atoms to which its halves are drawn: Ga and NH₂)", "what_changes": "the etchant", "here": "HF"}, {"series": "A molecule parts over two of the surface's atoms (the etchant: HF; the surface: GaN(10-10), with one NH₂ on each top Ga and one H on each top N; the atoms to which its halves are drawn: Ga and NH₂)", "what_changes": "the proton's relay", "here": "H₂O"}, {"series": "A molecule parts over two of the surface's atoms (the etchant: HF; the proton's relay: H₂O; the atoms to which its halves are drawn: a cation and NH₂)", "what_changes": "the surface and its site", "here": "GaN(10-10), with one NH₂ on each top Ga and one H on each top N; Ga and NH₂"}], "method": {"slab": "The slab was cut from the bulk crystal, with 4 bilayers and the same ending on its back. That and the lowest 2 bilayers are held. The best arrangements from annealing with the learned potential PET-MAD-S were at most 0.01 eV lower in DFT. For this record DFT relaxed all but the 72 held atoms of the slab's 144 (Ga₄₈N₆₀H₃₆), in a periodic cell of 10.85 by 10.35 Å at 118° (0.99 nm²) that is 27.5 Å high. The cell's sides and the held atoms' places were set beforehand, with our DFT code, another plane-wave PAW code.", "dft": "Plane-wave PAW DFT in VASP 6.6.1, with a cutoff of 500 eV, the Γ point alone, Gaussian smearing of 0.01 eV and a dipole correction. Each gas is one molecule in a box, at the same cutoff. The PAW datasets are VASP's F_GW_new, Ga_d, H_GW, N_GW_new and O_GW_new, whose projectors are applied in real space on slabs. Structures were converged on r²SCAN+rVV10's own forces, to 0.03 eV/Å unless a doubt says otherwise, by our optimiser, in which a learned potential only chooses the next point. Each energy is then a single point from a fresh start, with its total moment held at a whole number. Where a closed shell on a slab had orbitals that polarise easily, or a narrow gap, a start with opposed moments was tried too, and a triplet if that won, if the gap was narrow or, in r²SCAN+rVV10, if one atom had filled and empty levels close together. A molecule with a small gap was tried at other total moments. Other methods began from r²SCAN+rVV10's moments, and on a slab kept an open shell's total. The lowest state is given, and that search can miss a lower one. The values in HSE06-D3(BJ), rev-vdW-DF2 and RPBE are such single points on r²SCAN+rVV10's structures, and not those methods' own minima or saddles. RPBE has no dispersion term, so can put a state that dispersion binds, as it does a large adsorbed molecule, far too high. The values on a finer k-mesh are single points on the same structures. Short launches in RPBE start each run, seed its spins, and print the charges of r²SCAN+rVV10's orbitals, which they then hold still. Their energies and forces, of which VASP can warn, aren't used. HSE06's exact exchange is on VASP's coarser grid (PRECFOCK = Fast), which by an estimate puts about 1% of such cases off by 0.02 to 0.05 eV, or over 10% of a small value.", "search": "Paths were searched with the potential PET-MAD (PET-MAD-S 1.6, learned from r²SCAN without spin), with D3(BJ) added. From 3 choices of reacting atoms it relaxed 212 poses with the bonds half made, tried to climb from 28 of them to saddles, and drove the bonds from 16 other starts, and found 21 paths, repeats included. The choices were of these sorts: over two bonded atoms; over two atoms that aren't bonded. 6 of the lowest paths were then tried in DFT. The record gives one that runs downhill from the gas if there is one, and otherwise the lowest, preferring those without side reactions. Each saddle has a negative curvature in DFT, and was followed down on both sides. A lower path, or another reaction altogether, may exist. Any barrier between the gas and the path's start wasn't searched for in DFT. Beside those counts, a second search from 40 new starts, with another learned potential, offered DFT two further paths. The lowest product was also sought by a second search, from new starts.", "zero_point_terms": "They are harmonic, from the vibrations of 13 atoms at and around the reacting bonds, with all the others held. DFT's are from central differences of 0.03 Å, which soften the turning of an X–H, so that a free H₂'s or HF's reads up to about 200i cm⁻¹. "}, "known_errors": ["This sort of step hasn't been checked against measurements. Where 17 saddles from the same search were set against experiments, mostly for small molecules on silicon and metals, r²SCAN+rVV10's energy from the gas was off by 0.38 eV on average (70% of their mean size), and too low in 16. These checks, and any counts of repeated searches, are from calculations in our DFT code, another code. The quickest 26 of 28 steps that were searched afresh in both codes had the same sort of outcome, though in one a search found only a part of the path. Their r²SCAN+rVV10 barriers and other energies differed by a mean 0.018 eV (under 2%), and by at most 0.05 eV but for two reaction energies (0.13 and 0.28 eV), whose searches probably found different products. The other 2 weren't compared.", "In a random 44 steps with a whole barrier, a harder search from another seed moved that by a mean 0.04 eV (3%), and lowered no highest saddle by over 0.05 eV, but in two it found only a barrier 0.3 or 0.5 eV (5 or 48%) higher. Of eight with a partial or stray path, it lowered one by 1.05 eV (75% of those barriers' mean). Of 11 with no barrier, it gave a saddle in one. ", "Energies are electronic ones, extrapolated to no smearing, with no zero-point, thermal or entropy terms and no spin–orbit coupling. They hold for this slab and coverage, and the slab's size wasn't varied for this case."], "reacting_bonds": {"mechanism_searched": "The molecule's F goes to Ga. Its H goes to NH₂, which leaves as NH₃. The proton goes by way of H₂O, which takes it and gives up one of its own.", "site_and_mechanism": "over two bonded atoms", "bonds_to_form": ["Ga85–F145", "O147–H146", "N97–H148"], "bonds_to_break": ["F145–H146", "O147–H148"], "bonds_free_to_break_or_stay": ["N97–Ga85"]}, "outcome": "Two saddles were found on the path. The step's largest rise is from intermediate 1 to the products apart.", "values": [{"quantity": "barrier", "definition": "The energy of saddle 2 less that of intermediate 1. It's the path's largest rise from a minimum to a later saddle.", "eV": {"r²SCAN+rVV10": 0.34, "HSE06-D3(BJ)": 0.41, "rev-vdW-DF2": 0.42, "RPBE": 0.56, "r²SCAN+rVV10 on a finer k-mesh": 0.33}, "agreement": "The slab's 3 methods with dispersion span 0.08 eV, or 24% of r²SCAN+rVV10's value.", "zero_point_term_to_add_eV": {"r²SCAN+rVV10": 0.02}}, {"quantity": "saddle's energy from the gas", "definition": "The energy of saddle 2 less that of the reactants apart. It's negative where the saddle lies below the gas's level.", "eV": {"r²SCAN+rVV10": -1.43, "HSE06-D3(BJ)": -1.18, "rev-vdW-DF2": -1.19, "RPBE": -0.28, "r²SCAN+rVV10 on a finer k-mesh": -1.44}, "agreement": "The slab's 3 methods with dispersion agree on the sign, and span 0.25 eV, or 17% of r²SCAN+rVV10's value. RPBE, without dispersion, has the same sign as r²SCAN+rVV10.", "zero_point_term_to_add_eV": {"r²SCAN+rVV10": 0.27}}, {"quantity": "reverse barrier", "definition": "The energy of saddle 1 less that of intermediate 1. It's the largest such rise on the way back from the path's end.", "eV": {"r²SCAN+rVV10": 0.27, "HSE06-D3(BJ)": 0.25, "rev-vdW-DF2": 0.23, "RPBE": 0.2, "r²SCAN+rVV10 on a finer k-mesh": 0.27}, "agreement": "The slab's 3 methods with dispersion span 0.04 eV, or 15% of r²SCAN+rVV10's value.", "zero_point_term_to_add_eV": {"r²SCAN+rVV10": -0.16}}, {"quantity": "largest rise", "definition": "Each method's own largest rise from one state to a later one, between the reactants and the products, among the states that it calculated. In r²SCAN+rVV10 it's from intermediate 1 to the products apart. In r²SCAN+rVV10 its surface after the step lies 0.16 eV above the lowest product found, so a better way to the gas may need up to that much less.", "eV": {"r²SCAN+rVV10": 0.99, "HSE06-D3(BJ)": 0.9, "rev-vdW-DF2": 0.88, "RPBE": 0.61, "r²SCAN+rVV10 on a finer k-mesh": 0.99}, "agreement": "The slab's 3 methods with dispersion span 0.11 eV, or 11% of r²SCAN+rVV10's value.", "zero_point_term_to_add_eV": {"r²SCAN+rVV10": -0.23}}, {"quantity": "adsorption energy", "definition": "The energy of the path's start less that of the reactants apart. It's negative where the gas binds, before it reacts. Only places near the reacting sites were searched.", "eV": {"r²SCAN+rVV10": -1.56, "HSE06-D3(BJ)": -1.45, "rev-vdW-DF2": -1.44, "RPBE": -0.76, "r²SCAN+rVV10 on a finer k-mesh": -1.56}, "agreement": "The slab's 3 methods with dispersion agree on the sign, and span 0.12 eV, or 8% of r²SCAN+rVV10's value. RPBE, without dispersion, has the same sign as r²SCAN+rVV10.", "zero_point_term_to_add_eV": {"r²SCAN+rVV10": 0.17}}, {"quantity": "reaction energy", "definition": "The energy of the products apart less that of the reactants apart. It's negative where the step releases energy. The surface after was relaxed from this path's end, and may not be in its lowest form.", "eV": {"r²SCAN+rVV10": -0.78, "HSE06-D3(BJ)": -0.69, "rev-vdW-DF2": -0.73, "RPBE": -0.94, "r²SCAN+rVV10 on a finer k-mesh": -0.78}, "agreement": "The slab's 3 methods with dispersion agree on the sign, and span 0.09 eV, or 12% of r²SCAN+rVV10's value. RPBE, without dispersion, has the same sign as r²SCAN+rVV10.", "zero_point_term_to_add_eV": {"r²SCAN+rVV10": 0.03}}, {"quantity": "reaction energy to the lowest product found", "definition": "The same equation's energy, to the lowest product of a separate search over sites and conformers, which a learned potential proposed and DFT relaxed. No path to that product was calculated. This case's series take this value. Its route or site: over two bonded atoms. In it Ga85 is bonded to F145, N79, N81 and N91; F145 is bonded to Ga85.", "eV": {"r²SCAN+rVV10": -0.94, "HSE06-D3(BJ)": -0.84, "rev-vdW-DF2": -0.9, "RPBE": -1.08, "r²SCAN+rVV10 on a finer k-mesh": -0.93}, "agreement": "The slab's 3 methods with dispersion agree on the sign, and span 0.10 eV, or 11% of r²SCAN+rVV10's value. RPBE, without dispersion, has the same sign as r²SCAN+rVV10."}, {"quantity": "reaction energy before anything leaves", "definition": "The energy of the path's end less that of the reactants apart.", "eV": {"r²SCAN+rVV10": -1.44, "HSE06-D3(BJ)": -1.16, "rev-vdW-DF2": -1.16, "RPBE": -0.23, "r²SCAN+rVV10 on a finer k-mesh": -1.45}, "agreement": "The slab's 3 methods with dispersion agree on the sign, and span 0.28 eV, or 19% of r²SCAN+rVV10's value. RPBE, without dispersion, has the same sign as r²SCAN+rVV10.", "zero_point_term_to_add_eV": {"r²SCAN+rVV10": 0.28}}, {"quantity": "desorption energy of what leaves", "definition": "The energy of the products apart less that of the path's end. It includes the surface's relaxation afterwards, and no barrier to it was searched for. In r²SCAN+rVV10 its surface after the step lies 0.16 eV above the lowest product found, so a better way to the gas may need up to that much less.", "eV": {"r²SCAN+rVV10": 0.67, "HSE06-D3(BJ)": 0.47, "rev-vdW-DF2": 0.43, "RPBE": -0.71, "r²SCAN+rVV10 on a finer k-mesh": 0.68}, "agreement": "The slab's 3 methods with dispersion agree on the sign, and span 0.24 eV, or 36% of r²SCAN+rVV10's value. RPBE, without dispersion, has the opposite sign to r²SCAN+rVV10.", "zero_point_term_to_add_eV": {"r²SCAN+rVV10": -0.26}}], "rate_constants": {"about": "log₁₀ of rates in s⁻¹ over one saddle at one site, by harmonic transition-state theory. Each takes its method's energies, and r²SCAN+rVV10's quantum vibrations of the atoms that the zero-point terms cover, with those under 50 cm⁻¹ raised to that. The spread is that of the methods with dispersion. It isn't the whole error, since tunnelling, other paths, anharmonic motion and the other atoms' entropy are left out. None is given where a barrier is too low for the theory, or from a molecule that the method binds by under 3kT. They haven't been checked against measurements, and aren't rates of growth or etching.", "tables": [{"of": "Backwards from intermediate 1 over saddle 1. The molecule can desorb instead, so this doesn't rank gases by how readily they react.", "rates": [{"celsius": 25, "log10_per_second": {"r²SCAN+rVV10": 10.5, "HSE06-D3(BJ)": 10.9, "rev-vdW-DF2": 11.2, "RPBE": null}, "spread_in_decades": 0.7}, {"celsius": 250, "log10_per_second": {"r²SCAN+rVV10": 11.3, "HSE06-D3(BJ)": 11.5, "rev-vdW-DF2": 11.7, "RPBE": null}, "spread_in_decades": 0.4}, {"celsius": 600, "log10_per_second": {"r²SCAN+rVV10": 11.7, "HSE06-D3(BJ)": 11.9, "rev-vdW-DF2": 12.0, "RPBE": null}, "spread_in_decades": 0.3}]}]}, "states": {"about": "All of these are r²SCAN+rVV10's, unless a key names another method. An atom's number is its place in the cell, and a bonded neighbour is any atom within about 1.3 times the sum of the covalent radii, which at a saddle can be a mere contact. Energies count from the surface before the step, with any arriving gas far away. An imaginary wavenumber is from DFT's curvature along a direction that the optimiser's model gave, so its size is roughly a lower limit. Stiff vibrations are the harmonic ones above 1300 cm⁻¹, of the atoms around the reacting bonds alone. A slab's gap and edges are those of the whole thin slab at its k-points, surface states and underside included, so they aren't the material's own. Where a molecule has no bound empty level, its LUMO is a state of its box. The dipole is the whole cell's, and is positive where its positive end is on top. Bader's charges are from VASP's smooth valence density, in basins that critic2 found, and in tests lay up to 0.23 e from those of our DFT code (about 6% of Si's, and 10% of H's). ", "in_order": [{"state": "the surface before the step", "is": "a minimum", "lengths_Å": {"N97–Ga85": 1.89}, "stiff_vibrations_per_cm": [1574, 3341, 3392, 3513], "bonded_neighbours_Å": {"Ga85": "N97 1.89, N79 1.95, N81 1.96, N91 1.96", "N97": "H98 1.02, H99 1.02, Ga85 1.89"}, "bader_charges_e": {"Ga85": 1.64, "N97": -1.42}, "gap_eV": {"r²SCAN+rVV10": 2.56, "HSE06-D3(BJ)": 3.57}, "band_edges_from_the_vacuum_eV": {"r²SCAN+rVV10": {"highest_filled": -5.09, "lowest_empty": -2.53}, "HSE06-D3(BJ)": {"highest_filled": -5.74, "lowest_empty": -2.17}}, "dipole_e_Å": 0.31}, {"state": "the first arriving gas", "is": "a molecule of HF", "lengths_Å": {"F145–H146": 0.92}, "stiff_vibrations_per_cm": [4055], "bonded_neighbours_Å": {"F145": "H146 0.92", "H146": "F145 0.92"}, "bader_charges_e": {"F145": -0.77, "H146": 0.77}, "homo_lumo_gap_eV": {"r²SCAN+rVV10": 9.72, "HSE06-D3(BJ)": 10.73}}, {"state": "the second arriving gas", "is": "a molecule of H₂O", "lengths_Å": {"O147–H148": 0.96}, "stiff_vibrations_per_cm": [1629, 3778, 3882], "bonded_neighbours_Å": {"O147": "H148 0.96, H149 0.96", "H148": "O147 0.96"}, "bader_charges_e": {"O147": -1.25, "H148": 0.62}, "homo_lumo_gap_eV": {"r²SCAN+rVV10": 7.19, "HSE06-D3(BJ)": 7.95}}, {"state": "the path's start", "is": "a minimum", "energy_eV": -1.56, "lengths_Å": {"Ga85–F145": 4.53, "O147–H146": 1.31, "N97–H148": 1.72, "F145–H146": 1.06, "O147–H148": 1.02, "N97–Ga85": 1.9}, "bonded_neighbours_Å": {"Ga85": "N97 1.90, N79 1.94, N81 1.95, N91 1.96", "N97": "H99 1.02, H98 1.02, Ga85 1.90", "F145": "H146 1.06", "H146": "F145 1.06", "O147": "H149 0.99, H148 1.02", "H148": "O147 1.02"}, "bader_charges_e": {"Ga85": 1.64, "N97": -1.42, "F145": -0.81, "H146": 0.72, "O147": -1.34, "H148": 0.66, "sum over the atoms from the gas": -0.12}, "gap_eV": {"r²SCAN+rVV10": 2.57, "HSE06-D3(BJ)": 3.59}, "dipole_e_Å": -0.07}, {"state": "saddle 1", "is": "a saddle", "energy_eV": -1.49, "lengths_Å": {"Ga85–F145": 4.27, "O147–H146": 1.18, "N97–H148": 1.39, "F145–H146": 1.16, "O147–H148": 1.15, "N97–Ga85": 1.92}, "angles_deg": {"H146–F145–Ga85": 61, "N97–Ga85–F145": 58, "F145–H146–O147": 175, "H148–O147–H146": 103, "O147–H148–N97": 171, "Ga85–N97–H148": 109}, "imaginary_wavenumber_per_cm": 593, "bonded_neighbours_Å": {"Ga85": "N97 1.92, N81 1.94, N79 1.94, N91 1.95", "N97": "H99 1.02, H98 1.03, Ga85 1.92", "F145": "H146 1.16", "H146": "F145 1.16, O147 1.18", "O147": "H149 0.98, H148 1.15, H146 1.18", "H148": "O147 1.15"}, "bader_charges_e": {"Ga85": 1.64, "N97": -1.42, "F145": -0.81, "H146": 0.7, "O147": -1.31, "H148": 0.6}, "gap_eV": {"r²SCAN+rVV10": 2.58, "HSE06-D3(BJ)": 3.59}, "dipole_e_Å": -0.08}, {"state": "intermediate 1", "is": "a minimum", "energy_eV": -1.77, "lengths_Å": {"Ga85–F145": 3.77, "O147–H146": 1.01, "N97–H148": 1.05, "F145–H146": 1.52, "O147–H148": 1.7, "N97–Ga85": 1.98}, "bonded_neighbours_Å": {"Ga85": "N81 1.92, N79 1.92, N91 1.93, N97 1.98", "N97": "H99 1.02, H98 1.03, H148 1.05, Ga85 1.98", "F145": "none", "H146": "O147 1.01", "O147": "H149 0.97, H146 1.01", "H148": "N97 1.05"}, "bader_charges_e": {"Ga85": 1.65, "N97": -1.41, "F145": -0.83, "H146": 0.69, "O147": -1.33, "H148": 0.55}, "gap_eV": {"r²SCAN+rVV10": 2.57, "HSE06-D3(BJ)": 3.58}, "dipole_e_Å": -0.11}, {"state": "saddle 2", "is": "a saddle", "energy_eV": -1.43, "lengths_Å": {"Ga85–F145": 2.67, "O147–H146": 0.99, "N97–H148": 1.03, "F145–H146": 1.61, "O147–H148": 1.88, "N97–Ga85": 2.0}, "angles_deg": {"H146–F145–Ga85": 99, "N97–Ga85–F145": 65, "F145–H146–O147": 157, "H148–O147–H146": 74, "O147–H148–N97": 162, "Ga85–N97–H148": 104}, "bonded_neighbours_Å": {"Ga85": "N79 1.92, N91 1.93, N81 1.95, N97 2.00", "N97": "H98 1.02, H99 1.03, H148 1.03, Ga85 2.00", "F145": "Ga90 2.37", "H146": "O147 0.99", "O147": "H149 0.98, H146 0.99", "H148": "N97 1.03"}, "bader_charges_e": {"Ga85": 1.67, "N97": -1.37, "F145": -0.84, "H146": 0.68, "O147": -1.36, "H148": 0.52}, "gap_eV": {"r²SCAN+rVV10": 2.57, "HSE06-D3(BJ)": 3.58}, "dipole_e_Å": 0.1, "other_bonds_since_the_reactants": "Ga90–F145 formed"}, {"state": "the path's end", "is": "a minimum", "energy_eV": -1.44, "lengths_Å": {"Ga85–F145": 2.27, "O147–H146": 0.98, "N97–H148": 1.03, "F145–H146": 1.72, "O147–H148": 2.0, "N97–Ga85": 2.03}, "bonded_neighbours_Å": {"Ga85": "N79 1.93, N91 1.94, N81 1.99, N97 2.03, F145 2.27", "N97": "H98 1.02, H148 1.03, H99 1.04, Ga85 2.03", "F145": "Ga90 2.19, Ga85 2.27", "H146": "O147 0.98", "O147": "H146 0.98, H149 0.99", "H148": "N97 1.03"}, "bader_charges_e": {"Ga85": 1.71, "N97": -1.36, "F145": -0.83, "H146": 0.66, "O147": -1.35, "H148": 0.51}, "gap_eV": {"r²SCAN+rVV10": 2.55, "HSE06-D3(BJ)": 3.56}, "dipole_e_Å": 0.22, "other_bonds_since_the_reactants": "Ga90–F145 formed"}, {"state": "the surface after the step", "is": "a minimum", "lengths_Å": {"Ga85–F145": 1.82}, "stiff_vibrations_per_cm": [3321], "bonded_neighbours_Å": {"Ga85": "F145 1.82, N79 1.92, N81 1.92, N91 1.93", "F145": "Ga85 1.82"}, "bader_charges_e": {"Ga85": 1.73, "F145": -0.77}, "gap_eV": {"r²SCAN+rVV10": 2.56, "HSE06-D3(BJ)": 3.57}, "band_edges_from_the_vacuum_eV": {"r²SCAN+rVV10": {"highest_filled": -5.34, "lowest_empty": -2.78}, "HSE06-D3(BJ)": {"highest_filled": -6.01, "lowest_empty": -2.43}}, "dipole_e_Å": 0.17}, {"state": "the first leaving gas", "is": "a molecule of H₂O", "lengths_Å": {"O147–H146": 0.96}, "stiff_vibrations_per_cm": [1628, 3779, 3882], "bonded_neighbours_Å": {"H146": "O147 0.96", "O147": "H149 0.96, H146 0.96"}, "bader_charges_e": {"H146": 0.6, "O147": -1.21}, "homo_lumo_gap_eV": {"r²SCAN+rVV10": 7.2, "HSE06-D3(BJ)": 7.96}}, {"state": "the second leaving gas", "is": "a molecule of NH₃", "lengths_Å": {"N97–H148": 1.01}, "stiff_vibrations_per_cm": [1662, 1662, 3443, 3565, 3565], "bonded_neighbours_Å": {"N97": "H148 1.01, H98 1.01, H99 1.01", "H148": "N97 1.01"}, "bader_charges_e": {"N97": -1.2, "H148": 0.39}, "homo_lumo_gap_eV": {"r²SCAN+rVV10": 6.21, "HSE06-D3(BJ)": 6.76}}]}, "structures": {"about": "Positions in Å of the reacting groups and the atoms that hold them, with the vacuum along +z. The minima and saddles are r²SCAN+rVV10's. The slab is periodic in its plane, so two bonded atoms may be printed a cell apart.", "the path's start": "N79 -3.40 6.27 16.63; N81 -0.61 7.78 16.64; Ga85 -2.30 7.56 17.58; Ga90 -5.08 6.01 17.60; N91 -3.23 9.28 17.44; N97 -2.17 7.23 19.44; H98 -2.71 6.40 19.70; H99 -1.21 7.10 19.76; F145 -5.80 8.03 20.42; H146 -4.87 8.51 20.60; O147 -3.70 9.08 20.74; H148 -3.03 8.48 20.27; H149 -3.78 9.96 20.27", "saddle 1": "N79 -3.40 6.27 16.63; N81 -0.61 7.78 16.64; Ga85 -2.30 7.57 17.55; Ga90 -5.09 6.02 17.59; N91 -3.23 9.28 17.45; N97 -2.14 7.22 19.44; H98 -2.69 6.38 19.68; H99 -1.18 7.09 19.73; F145 -5.55 8.19 20.26; H146 -4.50 8.59 20.55; O147 -3.40 8.99 20.74; H148 -2.75 8.24 20.15; H149 -3.42 9.89 20.36", "saddle 2": "N79 -3.40 6.26 16.67; N81 -0.61 7.79 16.64; Ga85 -2.33 7.59 17.54; Ga90 -5.06 6.06 17.74; N91 -3.21 9.30 17.45; N97 -1.75 7.23 19.42; H98 -2.28 6.45 19.81; H99 -0.73 7.15 19.54; F145 -4.30 7.63 19.34; H146 -3.74 8.80 20.30; O147 -3.10 9.48 20.63; H148 -2.06 8.06 19.95; H149 -3.49 10.33 20.32", "the path's end": "N79 -3.40 6.26 16.67; N81 -0.63 7.80 16.66; Ga85 -2.37 7.58 17.62; Ga90 -5.04 6.06 17.76; N91 -3.21 9.32 17.45; N97 -1.59 7.27 19.47; H98 -2.01 6.44 19.88; H99 -0.56 7.30 19.54; F145 -4.06 7.45 19.13; H146 -3.79 8.74 20.24; O147 -3.25 9.46 20.62; H148 -1.96 8.06 20.01; H149 -3.69 10.29 20.31"}, "run_times": ["search for the step's paths with the learned potential PET-MAD and D3(BJ) (149 atoms): 6,746 s on 16 vCPUs (AMD EPYC).", "starts for a second search with the learned potential PET-MAD and D3(BJ) (149 atoms): 565 s on 8 vCPUs (AMD EPYC).", "searches for saddles and their ends with a learned potential, and not DFT (149 atoms): 125 s on one shared H100.", "single points on a second search's paths with the learned potential PET-MAD and D3(BJ) (149 atoms): 441 s on 4 vCPUs (AMD EPYC).", "r²SCAN+rVV10 relaxation in VASP, with the learned potential PET-MAD choosing the steps (144 atoms): 1,279 s on 16 vCPUs (AMD EPYC).", "r²SCAN+rVV10 single point in VASP, after a rough start in RPBE, 26 runs (142 to 149 atoms): 307 to 1,035 s each on 32 vCPUs (AMD EPYC, Intel Xeon).", "r²SCAN+rVV10 relaxation of a molecule in VASP, with the learned potential PET-MAD choosing the steps, 5 runs (2 to 4 atoms): 79 to 112 s each on 8 vCPUs (AMD EPYC, Intel Xeon).", "r²SCAN+rVV10 single point of a molecule in VASP, after a rough start in RPBE, 9 runs (2 to 4 atoms): 34 to 133 s each on 8 vCPUs (AMD EPYC, Intel Xeon).", "r²SCAN+rVV10 search for saddles and their ends in VASP, with the learned potential PET-MAD choosing the steps (149 atoms): 12,436 s on 32 vCPUs (AMD EPYC).", "r²SCAN+rVV10 relaxation in VASP, with the learned potential PET-MAD choosing the steps, 12 runs (142 to 149 atoms): 456 to 2,326 s each on 32 vCPUs (AMD EPYC, Intel Xeon).", "search for the lowest product with the learned potential PET-MAD and D3(BJ), 2 runs (146 to 149 atoms): 352 to 474 s each on 16 vCPUs (AMD EPYC).", "first guesses at the step's saddles with the learned potential PET-MAD and D3(BJ) (146 atoms): 512 s on 16 vCPUs (AMD EPYC).", "relaxations with a learned potential, and not DFT (142 atoms): 20 s on one shared H100.", "checks of the proposed structures with the learned potential PET-MAD and D3(BJ) (146 atoms): 29 s on 8 vCPUs (AMD EPYC).", "relaxations with the learned potential PET-MAD and D3(BJ) (142 atoms): 47 s on 8 vCPUs (Intel Xeon).", "rev-vdW-DF2 single point in VASP, after a rough start in RPBE, 8 runs (142 to 149 atoms): 286 to 498 s each on 16 vCPUs (AMD EPYC, Intel Xeon).", "RPBE single point in VASP, after a rough start in RPBE, 8 runs (142 to 149 atoms): 245 to 360 s each on 16 vCPUs (AMD EPYC, Intel Xeon).", "HSE06-D3(BJ) single point in VASP, after a rough start in RPBE, 8 runs (142 to 149 atoms): 599 to 2,330 s each on 32 vCPUs (AMD EPYC, Intel Xeon).", "rev-vdW-DF2 single point of a molecule in VASP, after a rough start in RPBE, 4 runs (2 to 4 atoms): 31 to 38 s each on 8 vCPUs (AMD EPYC, Intel Xeon).", "RPBE single point of a molecule in VASP, after a rough start in RPBE, 4 runs (2 to 4 atoms): 15 to 20 s each on 8 vCPUs (AMD EPYC, Intel Xeon).", "HSE06-D3(BJ) single point of a molecule in VASP, after a rough start in RPBE, 4 runs (2 to 4 atoms): 25 to 30 s each on 8 vCPUs (AMD EPYC, Intel Xeon).", "r²SCAN+rVV10 force constants by finite differences in VASP, 7 runs (142 to 149 atoms): 4,395 to 17,647 s each on 32 vCPUs (AMD EPYC, Intel Xeon).", "r²SCAN+rVV10 force constants by finite differences in VASP, 4 runs (2 to 4 atoms): 263 to 451 s each on 8 vCPUs (AMD EPYC, Intel Xeon)."]}